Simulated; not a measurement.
{"formula": "LaPtPO", "space_group": "P4/nmm", "property": "plasma frequency and Fermi velocity", "method": {"name": "r²SCAN", "program": "The DFT code and BoltzTraP2 26.3.1", "known_error": "In our tests on 28 metals, its plasma frequencies missed the measured ones by 13% in the median and were mostly too high, most of all in the magnets Fe and FeSn, at 1.7 and 2.6 times the measured."}, "notes": ["BoltzTraP2 interpolated the bands from 354 irreducible k-points. The sums over the Fermi surface are at 300 K, without spin–orbit coupling. The plasma frequency is Drude's, unscreened. All electrons are taken to have one mean free path λ, which isn't calculated. Correlations that make electrons heavier are left out."], "values": {"plasma_frequency_eV": 4.38, "rms_fermi_velocity_1e5_m_per_s": 6.48, "resistivity_times_mean_free_path_1e-16_ohm_m2": 16.7, "lowest_plasma_frequency_eV": 0.49, "highest_plasma_frequency_eV": 5.35, "resistivity_times_mean_free_path_along_best_axis_1e-16_ohm_m2": 11.2, "resistivity_times_mean_free_path_along_worst_axis_1e-16_ohm_m2": null}, "structure": {"origin_choice": 2, "cell": {"a": 4.211, "c": 8.164}, "sites": [["La", "2c", 0.25, 0.25, 0.3585], ["Pt", "2a", 0.75, 0.25, 0], ["P", "2c", 0.25, 0.25, 0.8583], ["O", "2b", 0.75, 0.25, 0.5]], "relaxed_in": "r²SCAN", "starting_structure": "a calculated one from the Open Quantum Materials Database"}, "ground_state": {"method": "r²SCAN", "program": "dft", "energy_above_hull_meV_per_atom": 73, "magnetic_order": "none"}, "notes_on_the_results": {"notes": ["The plasma frequency is 5.35 eV in the ab plane and 0.49 along c, with a root mean square of 4.38. On their own k-mesh, these sums have 0.32 states per eV and atom at the Fermi level.", "The resistivity times λ is 11.2 × 10⁻¹⁶ Ω m² in the ab plane and 1300 along c, with a harmonic mean of 16.7. A product of over 999 isn't given as a value, since it is only rough, and the k-mesh's noise can make it far too low."]}, "run_times": {"this_property": ["r²SCAN single point with band energies, 2 runs (8 atoms, 294 k-points): 13 s (bands at 60 k-points) and 16 s (bands at 147 k-points) on 4 vCPUs (Intel Xeon).", "r²SCAN single point with band energies, 3 runs (8 atoms, 294 k-points): from 7 s (bands at 354 k-points) to 10 s (bands at 320 k-points) on 16 vCPUs (AMD EPYC), summing to 26 s.", "BoltzTraP2, band interpolation and Boltzmann transport, 3 runs (8 atoms, 4 bands): from 4 s (60 irreducible k-points) to 5 s (354 irreducible k-points) on 4 vCPUs (AMD EPYC), summing to 14 s.", "Together these used 9.8 vCPU-minutes."]}}